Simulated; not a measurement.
{"formula": "KGeTe3", "space_group": "P-1", "property": "relaxed structure and formation energy", "method": {"name": "r²SCAN+rVV10", "program": "dft"}, "notes": ["A learned potential took the relaxation's first steps, and DFT finished it. No distortion of lower symmetry was looked for, except any that an order of spins or orbitals brings, so the crystal may be unstable against one.", "The values with spin–orbit coupling rest on a further run, with no atom moved. All the others leave it out.", "The hull is built from a list of measured and predicted phases of these elements, in the same method. Most of those were relaxed by a learned potential and then loosely by DFT, which in a few left the potential's cell as it was.", "A label such as Te1 counts that element's sites, in the structure's order.", "The formation energy is relative to bcc K, diamond Ge and trigonal Te.", "Without spin–orbit coupling, a narrow gap in r²SCAN+rVV10 of a compound of Sb, Te, Hg or Tl can be too wide as well as too narrow."], "values": {"formation_energy_eV_per_atom": -0.466, "energy_above_hull_meV_per_atom": 15, "cohesive_energy_eV_per_atom": 2.97, "band_gap_eV": 0.88, "gap_is_direct": false, "least_direct_gap_eV": 0.97, "density_g_per_cm3": 4.63, "volume_Å3_per_atom": 35.48, "magnetic_order": "none", "formation_energy_with_spin_orbit_eV_per_atom": -0.464, "band_gap_with_spin_orbit_eV": 0.85, "least_direct_gap_with_spin_orbit_eV": 0.94, "dimensions_of_bonding": 3, "is_polar": false, "nearest_neighbours_Å": {"Ge–Te": 2.54, "K–Te": 3.5}, "neighbours": {"K": "8 Te at 3.50 to 4.01 Å [1 more Te at 4.42 Å]", "Ge": "4 Te at 2.54 to 2.65 Å [GeTe₄ tetrahedron, angles 97 to 118°]", "Te1": "1 Ge at 2.61 Å, 1 Te at 2.92 Å (Ge–Te–Te 89°) and 3 K (1 at 3.58, 1 at 3.81 and 1 at 3.84 Å)", "Te2": "2 Ge at 2.63 and 2.65 Å (83° apart) and 3 K (1 at 3.64, 1 at 3.81 and 1 at 4.01 Å)", "Te3": "1 Ge at 2.54 Å and 2 K at 3.50 and 3.65 Å"}, "shortest_distances_of_other_pairs_Å": {"Ge–Ge": 3.5}, "lowest_mixture_of_other_formulas": [{"formula": "K2GeTe5", "space_group": "I4/mcm", "share_of_atoms": 0.8, "formation_energy_eV_per_atom": -0.584, "structure_is_by_analogy": true}, {"formula": "GeTe", "space_group": "R-3m", "share_of_atoms": 0.2, "formation_energy_eV_per_atom": -0.069, "structure_is_from": "Alexandria"}], "energy_above_that_mixture_meV_per_atom": 15}, "structure": {"cell": {"a": 7.278, "b": 7.63, "c": 7.971, "alpha": 106.05, "beta": 114.54, "gamma": 103.55}, "sites": [["K", "2i", 0.2279, 0.2143, 0.3186], ["Ge", "2i", 0.1438, 0.4378, 0.8795], ["Te", "2i", 0.2251, 0.6217, 0.671], ["Te", "2i", 0.2784, 0.7152, 0.2369], ["Te", "2i", 0.2835, 0.162, 0.8743]], "relaxed_in": "r²SCAN+rVV10", "before_relaxation": {"source": "a calculated one from the Alexandria database", "space_group": "P-1", "cell": {"a": 7.372, "b": 7.874, "c": 8.068, "alpha": 106.32, "beta": 113.84, "gamma": 103.75}, "sites": [["K", "2i", 0.22, 0.2066, 0.3221], ["Ge", "2i", 0.1422, 0.438, 0.8788], ["Te", "2i", 0.2239, 0.618, 0.6689], ["Te", "2i", 0.2776, 0.7145, 0.2336], ["Te", "2i", 0.2941, 0.1753, 0.8844]]}}, "notes_on_the_results": {"notes": ["Through its 4 Te, Ge shares an edge with 1 Ge. That count leaves out K.", "Another structure of this formula, one built by analogy with a form of CsSiTe₃, in space group Cc, lies 3 meV per atom below the crystal, which counts as a tie, and its volume is about 3% larger.", "The relaxed crystal is itself among the listed phases, one from Alexandria.", "No moments survive from a start with parallel spins.", "The band gap is indirect, from the zone-boundary point k = (0, 0.5, 0) to a point near k = (0.38, −0.29, 0.14). The least direct gap lies at the zone-boundary point k = (0, 0.5, 0). Here k is in the reciprocal axes of the conventional cell."], "on_the_method": {"known_error": "On compounds with a large volume per atom in our tests, it missed measured formation enthalpies by 0.06 eV per atom and volumes by 1.7% on average. Its competing phases and elements may have used any of our builds. Put on one zero, their energies agreed within 0.13 meV per atom in nine of ten, but about one magnetic run in fifty ended in another state."}}, "run_times": {"relaxation_and_ground_state": ["The learned potential PET-MAD, first guess at the structure, which DFT may not use (10 atoms): 13 s on 4 vCPUs (AMD EPYC).", "r²SCAN+rVV10 single point (10 atoms, 3×3×3 k-mesh, spin-polarised): 8 s on 16 vCPUs (Intel Xeon).", "r²SCAN+rVV10 single point (10 atoms, 36 k-points): 9 s on 4 vCPUs (Intel Xeon 6975P-C).", "r²SCAN+rVV10 relaxation (10 atoms, 3×3×3 k-mesh, 12 steps): 76 s on 4 vCPUs (Intel Xeon Platinum 8375C).", "r²SCAN+rVV10 relaxation (10 atoms, 5×5×5 k-mesh, 6 steps): 13 s on 16 vCPUs (AMD EPYC).", "r²SCAN+rVV10 single point with band energies (10 atoms, 80 k-points, bands at 247 k-points): 11 s on 16 vCPUs (AMD EPYC).", "r²SCAN+rVV10 single point with band energies, 2 runs (10 atoms, 80 k-points): 20 s (bands at 15 k-points) and 26 s (bands at 78 k-points) on 4 vCPUs (Intel Xeon 6975P-C).", "r²SCAN+rVV10+SOC single point with band energies (10 atoms, 36 k-points, bands at 14 k-points): 30 s on 4 vCPUs (AMD EPYC 9R45).", "Together these used 20 vCPU-minutes."]}}